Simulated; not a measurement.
{"formula": "YRhSbO", "space_group": "P4/nmm", "property": "relaxed structure and formation energy", "method": {"name": "r²SCAN", "program": "dft", "known_error": "On compounds other than oxides and halides in our tests, it missed measured formation enthalpies by 0.06 eV per atom and volumes by 1.6% on average. Its competing phases and elements may have used any of our builds. Put on one zero, their energies agreed within 0.13 meV per atom in nine of ten, but about one magnetic run in fifty ended in another state."}, "notes": ["A learned potential took the relaxation's first steps, and DFT finished it. No distortion of lower symmetry was looked for, except any that an order of spins or orbitals brings, so the crystal may be unstable against one.", "The values with spin–orbit coupling rest on a further run, with no atom moved. All the others leave it out.", "The hull is built from a list of measured and predicted phases of these elements, in the same method. Most of those were relaxed by a learned potential and then loosely by DFT, which in a few left the potential's cell as it was.", "In our tests the cohesive energies of 22 transition metals missed by 0.4 eV per atom on average, and a compound carries its elements' errors in proportion.", "The states at the Fermi level are averaged over about 0.1 eV.", "Our list of phases has no other structure of this formula, so none was compared."], "structure": {"origin_choice": 2, "cell": {"a": 4.1, "c": 8.706}, "sites": [["Y", "2c", 0.25, 0.25, 0.3843], ["Rh", "2a", 0.75, 0.25, 0], ["Sb", "2c", 0.25, 0.25, 0.8214], ["O", "2b", 0.75, 0.25, 0.5]], "relaxed_in": "r²SCAN", "before_relaxation": {"source": "a guess, made by putting other elements into a known structure and scaling its cell", "space_group": "P4/nmm", "origin_choice": 2, "cell": {"a": 4.092, "c": 8.671}, "sites": [["Y", "2c", 0.25, 0.25, 0.373], ["Rh", "2a", 0.75, 0.25, 0], ["Sb", "2c", 0.25, 0.25, 0.832], ["O", "2b", 0.75, 0.25, 0.5]]}}, "values": {"formation_energy_eV_per_atom": -1.972, "energy_above_hull_meV_per_atom": 99, "cohesive_energy_eV_per_atom": 5.71, "band_gap_eV": 0.0, "states_at_fermi_level_per_eV_per_atom": 0.44, "unenhanced_sommerfeld_coefficient_mJ_per_K2_per_mol_of_atoms": 1.03, "density_g_per_cm3": 7.48, "volume_Å3_per_atom": 18.29, "magnetic_order": "none", "formation_energy_with_spin_orbit_eV_per_atom": -1.97, "band_gap_with_spin_orbit_eV": 0.0, "states_at_fermi_level_with_spin_orbit_per_eV_per_atom": 0.43, "dimensions_of_bonding": 3, "is_polar": false, "nearest_neighbours_Å": {"Y–O": 2.28, "Rh–Sb": 2.57}, "neighbours": {"Y": "4 O at 2.28 Å, 4 Sb at 3.41 Å and 4 Y at 3.53 Å [1 more Sb at 3.81 Å]", "Rh": "4 Sb at 2.57 Å and 4 Rh at 2.90 Å", "Sb": "4 Rh at 2.57 Å and 4 Y at 3.41 Å [1 more Y at 3.81 Å]", "O": "4 Y at 2.28 Å"}, "shortest_distances_of_other_pairs_Å": {"Y–Rh": 3.92}, "lowest_mixture_of_other_formulas": [{"formula": "Y2O3", "space_group": "Ia-3", "share_of_atoms": 0.417, "formation_energy_eV_per_atom": -3.871, "structure_is_from": "the Materials Project"}, {"formula": "Y4Rh7Sb6", "space_group": "Im-3m", "share_of_atoms": 0.354, "formation_energy_eV_per_atom": -0.958, "structure_is_from": "OQMD"}, {"formula": "RhSb", "space_group": "Pnma", "share_of_atoms": 0.167, "formation_energy_eV_per_atom": -0.524, "structure_is_from": "the Materials Project"}, {"formula": "RhSb2", "space_group": "P2_1/c", "share_of_atoms": 0.062, "formation_energy_eV_per_atom": -0.505, "structure_is_from": "the Materials Project"}], "energy_above_that_mixture_meV_per_atom": 99}, "notes_on_the_results": {"notes": ["Through its 4 O, Y shares edges with 4 Y, and corners with 4 Y (Y–O–Y 128°). That count leaves out Rh and Sb.", "The formation energy is relative to hcp Y (ferromagnetic in r²SCAN, unlike the real metal; the moments lower that metal by about 40 meV per Y atom), fcc Rh, rhombohedral Sb and O₂ molecules.", "No lower state came from starting with parallel or opposed spins."]}, "run_times": {"relaxation_and_ground_state": ["The learned potential PET-MAD, first guess at the structure, which DFT may not use (8 atoms): 11 s on 4 vCPUs (AMD EPYC).", "r²SCAN single point, 9 runs: from 8 s (8 atoms, 216 k-points, light settings) to 24 s (16 atoms, 128 k-points, spin-polarised, light settings) on 4 vCPUs (AMD EPYC), summing to 2.0 min.", "r²SCAN single point, 2 runs (16 atoms, spin-polarised, light settings): 12 s (128 k-points) and 12 s (108 k-points) on 16 vCPUs (AMD EPYC).", "r²SCAN relaxation (8 atoms, 256 k-points, 6 steps): 18 s on 4 vCPUs (AMD EPYC).", "r²SCAN relaxation (8 atoms, 576 k-points, 6 steps): 11 s on 16 vCPUs (AMD EPYC).", "r²SCAN single point with band energies (8 atoms, 294 k-points, bands at 160 k-points): 15 s on 4 vCPUs (AMD EPYC).", "r²SCAN single point with density of states (8 atoms, 128 k-points, 1,024-point k-mesh for the density of states): 13 s on 4 vCPUs (AMD EPYC).", "r²SCAN+SOC single point with density of states (8 atoms, 128 k-points, 1,024-point k-mesh for the density of states): 15 s on 16 vCPUs (AMD EPYC).", "Together these used 25 vCPU-minutes."]}}